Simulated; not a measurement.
{"property": "how strain changes a point defect's energies", "host": "B2 RuAl", "formula": "RuAl", "defect": "Re on a site of Al", "symbol": "Re_Al", "method": "Plane-wave PAW DFT, in a supercell of 128 sites with 6×6×6 k-points, Methfessel–Paxton smearing of 0.2 eV and the defect's own symmetry, at 0 K and without vibrations, dispersion or spin–orbit coupling. It started on that site and was rattled and relaxed, and no other site was searched. PBEsol relaxed the atoms to 0.005 eV/Å without strain, and to 0.01 at each strain of the series. r²SCAN and RPBE each moved the atoms again, without strain. Each method has its own lattice and elastic constants, and its cutoff's middle is 390 eV in PBEsol, 450 eV in r²SCAN and 390 eV in RPBE. Each relaxed cell was searched for lower electronic states of that symmetry. A strained one starts from the unstrained structure and magnetic order, so another form may come lower under strain. Dipoles come from the stress less the perfect supercell's, averaged over the defect's own symmetry.", "known_error": "On about 4×4×4 k-points the main method (PBEsol, or RPBE in Fe, Co and Ni) missed 63 measured volumes of solutes and vacancies in elemental metals by just over 25% of their mean size on average, with every clear sign right, which narrowly fails a mark that was set beforehand. It was worst in iron and for both vacancies that were checked, whose contractions came out about twice the measured ones. No compound was checked. The series' departures from straight lines depend on the k-mesh, and are unsure.", "definitions": "Strain and stress are positive in tension. The conventional cell's a lies along x and its b in the plane of x and y, and tensors are listed as xx, yy, zz, yz, xz and xy. The elastic dipole is minus the formation energy's slope in the strain, with the atoms' chemical potentials fixed. The relaxation volume is that energy's slope in the pressure, where 1 Å³ is 6.24 meV/GPa. It's the crystal's change of volume at a fixed number of sites. An atom's listed neighbours are only its nearest, and may leave out bonds that are over about a tenth longer. Under biaxial strain the crystal is a film on the named plane with a free face, and under uniaxial stress a bar along the named direction with free sides, both by linear elasticity.", "notes": [], "host_crystal": {"space_group": "Pm-3m", "a_b_c_Å": {"PBEsol": [2.976, 2.976, 2.976], "r²SCAN": [2.983, 2.983, 2.983], "RPBE": [3.021, 3.021, 3.021]}, "volume_per_atom_Å3": {"PBEsol": 13.18, "r²SCAN": 13.27, "RPBE": 13.79}, "bulk_modulus_GPa": {"PBEsol": 219, "r²SCAN": 221, "RPBE": 194}, "elastic_constants_in_PBEsol_GPa": {"C11": 337, "C12": 160, "C44": 136}}, "structure_in_PBEsol": {"point_group_within_0.04_Å": "m-3m", "in_words": "One Re has 8 Ru at 2.57 Å, and lies on a site of Al, which in the perfect crystal has 8 neighbours at a mean 2.58 Å.", "nearest_atoms_Å": ["Re 0.00 0.00 0.00", "Ru -1.49 -1.49 -1.49", "Ru -1.49 -1.49 1.49", "Ru 1.49 -1.49 -1.49", "Ru 1.49 -1.49 1.49", "Ru -1.49 1.49 -1.49", "Ru 1.49 1.49 -1.49", "Ru -1.49 1.49 1.49", "Ru 1.49 1.49 1.49"]}, "Bader_charges_and_volumes_in_PBEsol": "Re +0.26 e and 14.5 Å³; the perfect host's Al +1.95 e and 5.3 Å³; the perfect host's Ru -1.95 e and 21.1 Å³", "elastic_dipole_eV": {"PBEsol": [2.9, 2.9, 2.9, 0.0, 0.0, 0.0], "r²SCAN": [3.4, 3.4, 3.4, 0.0, 0.0, 0.0], "RPBE": [2.5, 2.5, 2.5, 0.0, 0.0, 0.0]}, "relaxation_volume_Å3": {"PBEsol": 2.1, "r²SCAN": 2.4, "RPBE": 2.0}, "slopes_of_the_formation_energy": {"meV_per_%_of_biaxial_strain": {"(0 0 1)": {"PBEsol": -31, "r²SCAN": -36, "RPBE": -26}}, "meV_per_%_of_strain_under_uniaxial_stress": {"[1 0 0]": {"PBEsol": -10, "r²SCAN": -12, "RPBE": -9}}}, "agreement_of_the_methods": "Each of the defect's volumes and slopes has 3 methods. Of the 3 that aren't close to zero, they agree on every sign, and their range is a median 27% of the largest size.", "series_in_PBEsol": {"hydrostatic_pressure": {"volume_change_%": [-1.5, 0.0, 1.5], "pressure_GPa": [3.41, 0.0, -3.17], "defect": {"change_in_formation_energy_meV": [48, 0, -41], "mean_distance_from_Re_to_its_8_nearest_Ru_Å": [2.563, 2.572, 2.581]}}, "biaxial_strain_on_(0 0 1)": {"strain_%": [-2.0, -1.0, 0.0, 1.0, 2.0], "stress_GPa": [-7.35, -3.56, 0.0, 3.35, 6.53], "volume_change_per_unit_strain": 1.05, "defect": {"change_in_formation_energy_meV": [83, 36, 0, -25, -35], "mean_distance_from_Re_to_its_8_nearest_Ru_Å": [2.559, 2.566, 2.572, 2.579, 2.585]}}, "uniaxial_stress_along_[1 0 0]": {"strain_%": [-1.0, 0.0, 1.0], "stress_GPa": [-2.4, 0.0, 2.28], "volume_change_per_unit_strain": 0.36, "defect": {"change_in_formation_energy_meV": [12, 0, -9], "mean_distance_from_Re_to_its_8_nearest_Ru_Å": [2.57, 2.572, 2.574]}}}, "run_times": ["PBEsol relaxation, in the DFT code (128 atoms): 53 s on 32 vCPUs (Intel Xeon).", "PBEsol relaxation and search for lower states of the perfect supercell, in the DFT code (128 atoms): 69 s on 32 vCPUs (AMD EPYC).", "PBEsol relaxation and search for lower states, in the DFT code (128 atoms): 309 s on 32 vCPUs (Intel Xeon).", "PBEsol relaxations and searches for lower states under strain of the perfect supercell, in the DFT code, 3 runs (128 atoms): 167 to 805 s each on 32 vCPUs (AMD EPYC).", "PBEsol relaxations and searches for lower states under strain, in the DFT code, 3 runs (128 atoms): 818 to 3,080 s each on 32 vCPUs (AMD EPYC 9755, Intel Xeon).", "r²SCAN relaxation and search for lower states of the perfect supercell, in the DFT code (128 atoms): 114 s on 32 vCPUs (AMD EPYC).", "r²SCAN relaxation and search for lower states, in the DFT code (128 atoms): 832 s on 32 vCPUs (Intel Xeon).", "RPBE relaxation and search for lower states of the perfect supercell, in the DFT code (128 atoms): 80 s on 32 vCPUs (AMD EPYC).", "RPBE relaxation and search for lower states, in the DFT code (128 atoms): 220 s on 32 vCPUs (AMD EPYC)."]}